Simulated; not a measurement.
{"formula": "Ca2Al(OH)6I·2H2O", "space_group": "P1", "property": "band gap", "method": {"name": "HSE06, without phonons or spin–orbit coupling, but for the values that name the coupling", "program": "dft", "known_error": "In our tests on crystals other than halides to which it gave 4 to 6 eV, HSE06 missed 14 measured band gaps by 0.4 eV on average, nearly always too narrow, and 28 edges of absorption by as much, either way."}, "notes": ["The change that spin–orbit coupling makes to the gap is from HSE06 made self-consistent with it.", "Coordinates of k are in the reciprocal axes of the conventional cell."], "structure": {"cell": {"a": 5.706, "b": 5.743, "c": 9.206, "alpha": 106.55, "beta": 89.55, "gamma": 119.63}, "sites": [["Ca", "1a", 0, 0, 0], ["Ca", "1a", 0.3728, 0.745, 0.1287], ["Al", "1a", 0.687, 0.3732, 0.0645], ["O", "1a", 0.4049, -0.0017, 0.9493], ["O", "1a", 0.4101, 0.3839, 0.1785], ["O", "1a", 0.4767, 0.9119, 0.4055], ["O", "1a", 0.5976, 0.5547, 0.9494], ["O", "1a", 0.7752, 0.1911, 0.1794], ["O", "1a", 0.9193, 0.8167, 0.7231], ["O", "1a", 0.9639, 0.3632, 0.9501], ["O", "1a", 0.9684, 0.749, 0.1799], ["H", "1a", -0.0042, 0.9468, 0.6644], ["H", "1a", 0.4105, 0.9093, 0.8447], ["H", "1a", 0.4104, 0.7744, 0.46], ["H", "1a", 0.4113, 0.3697, 0.2802], ["H", "1a", 0.4389, 0.0573, 0.4627], ["H", "1a", 0.4905, 0.4473, 0.8485], ["H", "1a", 0.7344, 0.677, 0.6695], ["H", "1a", 0.8698, 0.29, 0.2834], ["H", "1a", 0.9495, 0.8362, 0.2818], ["H", "1a", 0.9585, 0.3746, 0.848], ["I", "1a", 0.2256, 0.3639, 0.5642]], "relaxed_in": "r²SCAN+rVV10", "starting_structure": "a calculated one from the Alexandria database"}, "values": {"band_gap_eV": 5.52, "gap_type": "indirect", "valence_top_at": "zone-boundary point k = (0, 0.5, −0.5)", "conduction_bottom_at": "Γ", "least_direct_gap_eV": 5.61, "least_direct_gap_at": "Γ", "band_gap_with_spin_orbit_eV": 5.28, "least_direct_gap_with_spin_orbit_eV": 5.35}, "ground_state": {"method": "r²SCAN+rVV10", "program": "dft", "energy_above_hull_meV_per_atom": 0, "band_gap_eV": 4.73, "band_gap_with_spin_orbit_eV": 4.52, "magnetic_order": "none"}, "run_times": {"this_property": ["HSE06 single point with band energies, 2 runs (22 atoms): 11 s (18 k-points, bands at 2 k-points) and 22 s (24 k-points, bands at 5 k-points) on 16 vCPUs (Intel Xeon).", "HSE06+SOC single point with band energies (22 atoms, 18 k-points, bands at 2 k-points): 56 s on 16 vCPUs (AMD EPYC).", "Together these used 24 vCPU-minutes."]}}